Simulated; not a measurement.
{"formula": "BaMoO3", "space_group": "P4/mmm", "property": "a calculation that gave no result", "of": {"calculation": "a random alloy's supercell", "settings": {"element": "Mo", "by": "Sn", "share": 0.5}}, "method": {"name": "a random alloy's supercell, for the crystal as relaxed in r²SCAN+U (U = 2.7 eV on Mo)", "program": "dft"}, "notes": ["The remaining notes are on the crystal's structure and ground state.", "r²SCAN+U can choose the wrong magnetic order, or give one to a crystal that really has none.", "With a U, an order of the d orbitals can distort a crystal far more than it really does."], "caution": "The crystal's structure or ground state is in some doubt; see the notes after the results.", "structure": {"cell": {"a": 4.135, "c": 3.965}, "sites": [["Ba", "1a", 0, 0, 0], ["Mo", "1d", 0.5, 0.5, 0.5], ["O", "1c", 0.5, 0.5, 0], ["O", "2e", 0, 0.5, 0.5]], "relaxed_in": "r²SCAN+U (U = 2.7 eV on Mo)", "starting_structure": "a calculated one from the Materials Project"}, "ground_state": {"method": "r²SCAN+U", "program": "dft", "energy_above_hull_meV_per_atom": 20, "magnetic_order": "antiferromagnetic"}, "notes_on_the_results": {"notes": ["It was stopped before it finished.", "The remaining notes are on the crystal's structure and ground state.", "The crystal's relaxation began in space group Pm-3m with 5 atoms in the primitive cell, and didn't keep that symmetry.", "The crystal lies 20 meV per atom above another structure of this formula, one built by analogy with a form of SrMoO₃, in space group P4/mmm too but with its atoms arranged differently.", "Against the structure on which the magnetic orders were first compared, the lowest one's relaxation strains the crystal by up to 3.0%.", "The Mo ions lie on a symmetry axis and, by a rough count from the net moment, may have their d level partly filled. Uniform strains that split it led to no clearly lower state, but only parallel spins, which gained nothing by it, were started from a Jahn–Teller distortion that alternates from ion to ion. So r²SCAN+U could have missed a gap that needs such a distortion, or an order of the orbitals or charges.", "The crystal comes out as a metal with its U, which suits insulators: a U favours moments, and an order of charges or orbitals that would open a gap can be missed."]}, "run_times": {"this_calculation": ["The learned potential PET-MAD, first guess at the structure, which DFT may not use (10 atoms): 11 s on 4 vCPUs (AMD EPYC).", "r²SCAN single point, 3 runs: from 4 s (5 atoms, 9×9×9 k-mesh) to 7 s (10 atoms, 300 k-points) on 4 vCPUs (AMD EPYC), summing to 18 s.", "r²SCAN relaxation (10 atoms, 72 k-points, 4 steps): 11 s on 4 vCPUs (Intel Xeon).", "r²SCAN single point with band energies, 2 runs (5 atoms, 9×9×9 k-mesh): 6 s (bands at 49 k-points) and 7 s (bands at 4 k-points) on 4 vCPUs.", "The learned potential PET-OMat, relaxations of the shaken end members, with the choice of their supercell (80 atoms): 34 s on 4 vCPUs (AMD EPYC).", "icet and the learned potential PET-OMat, search for a special quasirandom structure, and its relaxation to start DFT from (80 atoms): 29 s on 4 vCPUs (AMD EPYC).", "r²SCAN+U relaxation (80 atoms, 60 k-points, spin-polarised, 7 steps): 21 min on 32 vCPUs (Intel Xeon).", "r²SCAN+U single point, with its SCF unconverged, 2 runs (80 atoms, 108 k-points, spin-polarised): 48 min to 4.0 h each on 32 vCPUs.", "r²SCAN+U single point, out of memory (80 atoms, 108 k-points, spin-polarised): 24 s on 32 vCPUs (Intel Xeon).", "Together these used 165 vCPU-hours."]}}